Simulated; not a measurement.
{"reaction": "[Sn(H₂PO₄)(OH)₃(H₂O)₂] + 2 e⁻ ⇌ [Sn(HPO₄)(OH)₂]²⁻ + 3 H₂O", "what": "Reduction of Sn(IV) with 1 × phosphate, at a net charge of 0, to Sn(II), with no proton", "ligand": {"name": "phosphate", "as_a_neutral_molecule": "H₃PO₄", "SMILES_without_its_movable_protons,_and_with_its_donors_numbered": "[O-:1]P([O-:2])([O-:3])=[O:4]"}, "about": "An equilibrium in water at 25 °C and infinite dilution, of the sort that decides what wet etches, cleans and polishes dissolve and keep in solution. A complex here has one central atom, and is given in its lowest form found, with whatever number of bound waters that has. Ions and ligands are crossed to fill series, so many of these species would really precipitate, polymerise or react further, or form too slowly to be seen, and none of that is considered.", "series": ["Reduction of M(IV) with 1 × phosphate, at a net charge of 0, to M(II), with no proton", "Reduction of Sn(IV) with 1 × L, at a net charge of 0, to Sn(II), with no proton", "Reduction of Sn(IV) with n × phosphate, at a net charge of 0, to Sn(II), with no proton", "Reduction of Sn(IV) with 1 × phosphate, at a net charge of q, to Sn(II), with no proton"], "method": {"solvent": "There are two models of the water, both inside a continuum. The fuller one gives each solute 12 explicit outer waters, beyond any that are bound to its centre. The other has no outer waters. The continuum has no hydrogen bonds, and hydrates small or highly charged ions too weakly, so without outer waters a reaction that neutralises charge is often too favourable by many powers of ten.", "structures": "The learned potential OrbMol-v2, with a cheap continuum and corrections from DFT, searched the number of bound waters, the donors, the protons' places, the shape and the conformation. The lowest forms were then relaxed in B3LYP-D4 by PySCF, in C-PCM water with SMD's radii, with def2-SVP on H to F, def2-TZVP on heavier atoms (less the main groups' f functions), and diffuse functions on N, chalcogens and halogens. They were ranked by their free energy in ωB97M-V, the main method, less 8 kJ/mol for each bound water, which is our estimate of its gain from outer waters. The lowest was given outer waters, as were any close second and any likely form with one or two more bound waters, which may last only among outer ones. The lowest of those was then taken, by that method and the potential's vibrations, or by DFT's own where those were in doubt. It's used in every method. The model with no outer waters uses the form from which that cluster was begun, which needn't be its own lowest. Except under its clusters, a species is described below as it is with no outer waters.", "outer_waters": "The learned potential searched about 250 arrangements of the outer waters on that form, and B3LYP-D4 relaxed the whole of the likeliest cluster in which the solute keeps its protons and ligands. Its vibrations are from one-sided differences of DFT's forces, less the potential's estimate of their anharmonic error. A solute X has the chemical potential of X(H₂O)₁₂, less that of (H₂O)₁₂ at a twelfth of the liquid's concentration. One minimum so stands for the liquid's many arrangements. Bound waters may come off as it relaxes, which leaves more than 12 outer ones, and those further ones are subtracted at water's own chemical potential. The solute's conformation isn't searched again among the waters, so it may keep an inner hydrogen bond that they would really open. A free ligand, or an ion with only water's ligands, usually has the mean of two or three independent searches. Any CCSD(T) value with outer waters is ωB97M-V's, plus what CCSD(T) changes in the reaction without them, in which each proton is for this counted as H₃O⁺ less H₂O. There is none if a species has another form among the waters.", "free_energies": "All methods share the terms for nuclear motion: a rigid rotor with B3LYP-D4's unscaled harmonic vibrations, from differences of its forces, with Grimme's free-rotor entropy for modes under about 100 cm⁻¹. Small imaginary wavenumbers, which waters' nearly free turns often give, count as real. The terms include the spin's multiplicity and the symmetry number, which for a complex and its clusters is that of its donors on the nearest ideal polyhedron, halved if it's chiral and its ligand isn't. A linear complex has the whole molecule's, if that is larger. Other forms, conformers and orbital degeneracy aren't counted. Solutes are at 1 mol/L, and water is the pure liquid.", "energies": "Final energies are single points by PySCF, in the def2-TZVPD basis with density fitting, in SMD's continuum of water at 25 °C, with SMD18's radii for Br and I and at least 2 Å for each metal. Elements past Kr have def2's scalar-relativistic core potentials, and there is no other relativity, no spin–orbit coupling and no counterpoise correction. The second continuum is C-PCM, with 1.2 times the van der Waals radii (1.32 Å for H, and at least 2.4 Å for metals) and no surface tensions. The values in a vacuum are on the same structures. There most ions with two or more negative charges don't bind their last electrons, which only the basis holds in. CCSD(T) is a composite estimate of its basis limit in a vacuum, with ωB97M-V's solvation energy added: Hartree–Fock in quadruple zeta, MP2's correlation extrapolated from triple and quadruple zeta (both by PySCF), and Psi4's DLPNO-CCSD(T) less its local MP2 in triple zeta, with its normal cut-offs, but for a tight one on pairs and looser ones on triples. The bases are jun-cc-pV(n+d)Z for H, B to F and Al to Cl, cc-pwCVnZ for the d block, and aug-cc-pwCVnZ less its highest diffuse shell for the heavier p block, with core potentials from Cu on. The d block's outer cores and the heavier p block's d shells are correlated, and other cores are frozen. On 14 small reactions of ours, the local approximation was 0.014 eV (0.6% of their mean size) from canonical CCSD(T) on average, and at most 0.04 eV (3%), and bound every complex a little too weakly.", "water": "With outer waters, a water molecule's chemical potential is the step from (H₂O)₁₂ to (H₂O)₁₃, by the means of about 16 searches of each. Without them, it's that of one molecule in the continuum, at 55.34 mol/L.", "protons": "With outer waters, the proton's chemical potential is calculated, as the step from (H₂O)₁₂ to H⁺(H₂O)₁₂. Without them it isn't calculated: its hydration free energy is −1112.5 kJ/mol, which Tissandier and colleagues derived from measurements (as given by Kelly, Cramer and Truhlar, J. Phys. Chem. B 111, 408).", "electrons": "The electron is at the standard hydrogen electrode, with H₂ gas at 1 bar calculated in the same method.", "properties": "Charges, spins and Wiberg's bond orders are of ωB97M-V's orbitals in SMD, in intrinsic atomic orbitals that are built on the free atoms' Hartree–Fock orbitals. The frontier levels are that calculation's too, where the lowest empty one is often a diffuse state, and the dipole is about the centre of mass.", "tests": "Of 464 species that were searched again with twice the starts, 13 came out over 14 kJ/mol lower with outer waters, which is 2.5 powers of ten in a constant, and 13 as much higher. The largest fall was 25 kJ/mol. Of 925 searches of outer waters on ions that had several, 1 ended over 25 kJ/mol above their middle one, or the lower of two. Such a stray is left out, but wouldn't be noticed in a complex with a ligand, which nearly always has only one. In 189 reactions with no outer waters, ωB97M-V/def2-QZVPPD was 2.9 kJ/mol from the main method on average (4.2% of their free energies' mean size). In 189 reactions with no outer waters, ωB97M-V by Psi4 was 0.9 kJ/mol from the main method on average (1.3% of their free energies' mean size).", "runs": "The runs below include those on rival forms, whose warnings needn't apply to the forms that are used."}, "results": [{"model": "with 12 outer waters", "equation": "[Sn(H₂PO₄)(OH)₃(H₂O)₂] + 2 e⁻ ⇌ [Sn(HPO₄)(OH)₂]²⁻ + 3 H₂O", "known_error": "Against 76 potentials that were measured, or follow from measured constants, ωB97M-V's values with 12 outer waters were 0.20 V off on average (34% of their mean size), with a mean error of +0.12. The other methods' average misses were: PBE0-D3(BJ) 0.19, r²SCAN-D4 0.31, CCSD(T) 0.08 (on 12). Between like-charged cases that differ only in the ion or the ligand, the 104 changes were off by 35% of their measured mean size, and 96% of the 83 of 0.2 V or more had the right sign. Within one oxidation state, the 46 changes were off by 14% of their measured mean size, and 100% of the 35 of 0.2 V or more had the right sign. The check of ωB97M-V, whose marks were 0.3 V, 50% and 85%, was passed. For the 2 with this case's charges, the mean error was −0.18. For the 4 with this ion, the mean error was −0.08. For the 2 with this ligand, the mean error was −0.11.", "scatter": "Independent searches of one solute's outer waters scatter by about 6 kJ/mol, which here is a standard deviation of about 0.04 in the value.", "standard potential against the hydrogen electrode, in V": {"ωB97M-V": -0.16, "PBE0-D3(BJ)": 0.02, "r²SCAN-D4": -0.13, "CCSD(T)": -0.21}, "agreement": "The 4 methods differ in sign, and span 0.23, or 144% of ωB97M-V's value. They share the structures and the model of the water, whose errors aren't in that spread."}, {"model": "with no outer waters", "equation": "[Sn(H₂PO₄)(OH)₃(H₂O)₂] + 2 e⁻ ⇌ [Sn(HPO₄)(OH)₂]²⁻ + 3 H₂O", "known_error": "Against 76 potentials that were measured, or follow from measured constants, ωB97M-V's values with no outer waters were 0.47 V off on average (83% of their mean size), with a mean error of +0.43. The other methods' average misses were: PBE0-D3(BJ) 0.36, r²SCAN-D4 0.27, LC-ωPBE-D3(BJ) 0.44, CCSD(T) 0.29 (on 12). Between like-charged cases that differ only in the ion or the ligand, the 104 changes were off by 29% of their measured mean size, and 99% of the 83 of 0.2 V or more had the right sign. Within one oxidation state, the 46 changes were off by 18% of their measured mean size, and 100% of the 35 of 0.2 V or more had the right sign. The check of ωB97M-V, whose marks were 0.3 V, 50% and 85%, was missed. For the 2 with this case's charges, the mean error was −0.12. For the 4 with this ion, the mean error was +0.70. For the 2 with this ligand, the mean error was +0.31.", "standard potential against the hydrogen electrode, in V": {"ωB97M-V": 0.04, "PBE0-D3(BJ)": -0.05, "r²SCAN-D4": -0.15, "LC-ωPBE-D3(BJ)": -0.19, "CCSD(T)": -0.1}, "agreement": "The 5 methods differ in sign, and span 0.23. They share the structures and the model of the water, whose errors aren't in that spread.", "in_another_continuum": {"ωB97M-V in C-PCM": -0.05}}], "free_energy's_parts_kJ_per_mol, with H₂ as the reductant": {"ωB97M-V energy in a vacuum": 3035.6, "ωB97M-V SMD solvation": -684.1, "the protons' cited hydration": -2225.1, "B3LYP-D4 nuclear motion, with spin and symmetry": -134.4, "total with no outer waters": -8.0, "ωB97M-V change to the model with outer waters": 39.5, "total with 12 outer waters": 31.5}, "species": [{"species": "[Sn(H₂PO₄)(OH)₃(H₂O)₂]", "spin": "singlet", "coordination_number": 6, "shape": "octahedral", "opposite_each_other": ["H₂O and OH", "H₂O and phosphoryl O of H₂PO₄", "OH and OH"], "bonds_to_the_centre": [{"donor": "phosphoryl O of H₂PO₄", "B3LYP-D4_lengths_Å": [2.089], "ωB97M-V_bond_orders": [0.45]}, {"donor": "OH", "B3LYP-D4_lengths_Å": [1.996, 2.032, 2.041], "ωB97M-V_bond_orders": [0.66, 0.58, 0.57]}, {"donor": "H₂O", "B3LYP-D4_lengths_Å": [2.229, 2.239], "ωB97M-V_bond_orders": [0.31, 0.3]}], "ωB97M-V_charges_e": {"Sn": 1.98, "H₂PO₄": -0.87, "H₂O, on average": 0.2, "OH, on average": -0.51}, "the_ligands'_movable_protons_are_on": {"phosphoryl O": 2}, "most_positive_proton": {"on": "O", "ωB97M-V_charge_e": 0.449, "B3LYP-D4_bond_length_Å": 0.974}, "ωB97M-V_levels_eV": {"highest filled": -10.887, "lowest empty": 0.116}, "ωB97M-V_dipole_D": 26.44, "ωB97M-V_SMD_solvation_energy_kJ_per_mol": -288.1, "CCSD_T1_diagnostic": 0.014, "B3LYP-D4_zero_point_energy_kJ_per_mol": 338.0, "symmetry_number": 1, "searched": {"relaxations by the learned potential": 660, "constitutions ranked by DFT": 57, "forms that DFT began to relax": 12}, "B3LYP-D4_harmonic_wavenumbers_cm⁻¹": "45 79 96 115 135 153 154 162 180 190 200 207 214 228 236 256 278 305 319 332 374 385 484 490 491 494 519 531 553 592 680 716 778 796 848 855 893 907 909 967 1200 1266 1320 1571 1579 3015 3067 3706 3720 3775 3778 3780 3782 3794", "B3LYP-D4_atoms_Å": "Sn 0.000 0.000 0.000; O 1.337 1.554 -0.406; P 2.610 1.414 -1.283; O 3.486 0.266 -0.613; O 2.123 0.855 -2.691; O 3.415 2.641 -1.465; O -1.286 -1.735 0.589; O -0.042 -0.494 -1.980; O 1.573 -1.165 0.545; O 0.104 0.627 2.136; O -1.634 1.145 0.060; H 2.905 -0.410 -0.148; H 1.312 0.264 -2.595; H -0.943 -2.300 1.306; H -2.201 -1.504 0.832; H -0.031 -1.454 -2.127; H 1.481 -2.072 0.211; H 0.532 -0.003 2.742; H -0.736 0.891 2.552; H -2.017 1.217 -0.829", "its_clusters_with_outer_waters": [{"hydrogen_bonds_given_to_the_outer_waters": 7, "hydrogen_bonds_taken_from_them": 7, "ωB97M-V_charge_on_them_e": 0.11, "B3LYP-D4_bonds_to_the_centre_Å": {"phosphoryl O of H₂PO₄": [2.105], "OH": [2.026, 2.061, 2.061], "H₂O": [2.136, 2.17]}, "ωB97M-V_chemical_potential_less_that_with_no_outer_waters_kJ_per_mol": -40.7}], "the_first_cluster's_B3LYP-D4_atoms_Å": "Sn 0.000 0.000 0.000; O 1.191 1.734 0.069; P 2.362 2.008 -0.889; O 3.387 0.802 -0.699; O 1.806 1.906 -2.369; O 3.044 3.317 -0.690; O -1.111 -1.823 0.059; O -0.028 0.035 -2.061; O 1.746 -1.088 0.117; O 0.057 0.065 2.169; O -1.645 1.167 0.186; H 2.898 -0.011 -0.333; H 1.085 1.196 -2.432; H -1.010 -2.407 0.877; H -2.106 -1.740 -0.157; H 0.404 -0.780 -2.397; H 1.770 -1.702 -0.651; H 0.547 -0.696 2.579; H -0.852 0.162 2.576; H -2.211 1.085 -0.608; O -2.494 0.654 2.662; H -2.359 0.900 1.708; H -2.476 1.525 3.128; O -2.733 0.413 -2.363; H -1.765 0.259 -2.494; H -3.021 0.991 -3.084; O 1.600 -2.076 2.619; H 1.889 -1.856 1.695; H 2.397 -2.132 3.167; O 1.287 4.961 0.776; H 1.946 4.424 0.280; H 1.684 5.088 1.651; O -2.204 3.248 3.574; H -1.494 3.342 4.227; H -1.796 3.508 2.707; O -4.730 -0.722 1.802; H -5.487 -0.121 1.737; H -4.017 -0.193 2.232; O -0.760 -3.378 2.146; H 0.106 -3.038 2.472; H -1.392 -3.185 2.856; O -1.262 3.773 1.069; H -0.341 4.096 0.949; H -1.297 2.867 0.681; O -3.605 -1.554 -0.571; H -3.513 -0.819 -1.215; H -4.061 -1.181 0.224; O 3.960 -0.728 -3.071; H 3.871 -0.094 -2.331; H 3.873 -0.186 -3.871; O 5.665 3.655 -1.518; H 4.739 3.528 -1.210; H 6.203 3.175 -0.873; O 1.692 -2.161 -2.479; H 1.665 -3.036 -2.895; H 2.522 -1.728 -2.798"}, {"species": "[Sn(HPO₄)(OH)₂]²⁻", "spin": "singlet", "coordination_number": 3, "shape": "trigonal pyramidal", "bonds_to_the_centre": [{"donor": "phosphoryl O of HPO₄", "B3LYP-D4_lengths_Å": [2.189], "ωB97M-V_bond_orders": [0.47]}, {"donor": "OH", "B3LYP-D4_lengths_Å": [2.094, 2.159], "ωB97M-V_bond_orders": [0.63, 0.52]}], "ωB97M-V_charges_e": {"Sn": 1.02, "HPO₄": -1.77, "OH, on average": -0.62}, "the_ligands'_movable_protons_are_on": {"phosphoryl O": 1}, "most_positive_proton": {"on": "O", "ωB97M-V_charge_e": 0.378, "B3LYP-D4_bond_length_Å": 0.97}, "ωB97M-V_levels_eV": {"highest filled": -8.666, "lowest empty": 1.046}, "ωB97M-V_dipole_D": 18.09, "ωB97M-V_SMD_solvation_energy_kJ_per_mol": -879.9, "CCSD_T1_diagnostic": 0.0169, "B3LYP-D4_zero_point_energy_kJ_per_mol": 138.2, "symmetry_number": 1, "searched": {"relaxations by the learned potential": 220, "constitutions ranked by DFT": 21, "forms that DFT began to relax": 9}, "other_forms": [{"form": "[Sn(PO₄)(OH)]²⁻", "spin": "singlet", "shape": "trigonal pyramidal", "donors": {"phosphoryl O of PO₄": 2, "OH": 1}, "free_energy_above_it_with_no_outer_waters_kJ_per_mol": {"ωB97M-V": 4.7, "PBE0-D3(BJ)": 8.1, "r²SCAN-D4": 11.6, "LC-ωPBE-D3(BJ)": 4.3}}], "B3LYP-D4_harmonic_wavenumbers_cm⁻¹": "50 132 158 178 193 214 238 324 369 387 395 454 495 512 529 571 722 795 860 890 975 1020 1123 1325 2914 3503 3788", "B3LYP-D4_atoms_Å": "Sn 0.000 0.000 0.000; O 0.422 -0.503 -2.088; P 1.308 -1.710 -2.562; O 2.692 -1.618 -1.938; O 1.277 -1.868 -4.062; O 0.558 -3.014 -1.944; O -0.281 -2.108 0.367; O 2.033 -0.207 0.456; H 2.441 -0.716 -0.279; H -1.220 -2.304 0.519; H 0.206 -2.798 -1.020", "its_clusters_with_outer_waters": [{"hydrogen_bonds_given_to_the_outer_waters": 0, "hydrogen_bonds_taken_from_them": 10, "ωB97M-V_charge_on_them_e": -0.75, "B3LYP-D4_bonds_to_the_centre_Å": {"phosphoryl O of HPO₄": [2.209], "OH": [2.123, 2.169]}, "ωB97M-V_chemical_potential_less_that_with_no_outer_waters_kJ_per_mol": -42.4}], "the_first_cluster's_B3LYP-D4_atoms_Å": "Sn 0.000 0.000 0.000; O 0.227 -1.209 -1.835; P 0.482 -2.747 -1.883; O 1.742 -3.096 -1.103; O 0.471 -3.264 -3.309; O -0.782 -3.402 -1.130; O -1.030 -1.719 0.829; O 1.863 -0.810 0.617; H 1.969 -1.685 0.185; H -1.950 -1.497 1.043; H -0.984 -2.851 -0.298; O 1.739 0.539 -5.311; H 1.650 0.543 -6.275; H 2.078 -0.370 -5.087; O -1.618 -3.365 4.922; H -0.975 -3.212 4.184; H -1.839 -2.478 5.243; O 3.798 0.438 -0.767; H 4.550 0.596 -0.179; H 3.094 0.027 -0.189; O -0.686 0.276 -3.963; H -0.375 -0.240 -3.182; H 0.138 0.441 -4.478; O 2.586 -1.942 -4.618; H 3.167 -1.873 -3.821; H 1.796 -2.414 -4.270; O 1.633 -4.694 1.130; H 1.660 -4.141 0.314; H 1.115 -4.154 1.767; O 2.049 -5.423 -3.888; H 2.910 -5.031 -4.096; H 1.478 -4.648 -3.664; O -1.511 -2.229 -4.899; H -0.785 -2.678 -4.402; H -1.332 -1.280 -4.710; O 0.151 -3.015 2.862; H 0.873 -2.395 3.122; H -0.318 -2.534 2.125; O 3.972 -1.956 -2.221; H 4.006 -1.082 -1.769; H 3.208 -2.411 -1.788; O -3.149 -2.922 -2.707; H -2.688 -2.655 -3.535; H -2.407 -3.129 -2.105; O 2.219 -1.205 3.219; H 1.964 -0.391 3.678; H 2.114 -1.000 2.243"}], "run_times": ["a search by a learned potential (OrbMol-v2, with a cheap continuum), with single points by B3LYP-D4 in C-PCM water in PySCF (20 atoms): 295 s on 16 vCPUs (AMD EPYC).", "relaxation of the likeliest forms by B3LYP-D4 in C-PCM water, in PySCF, 4 runs (17 to 20 atoms): 144 to 870 s each on 8 vCPUs (AMD EPYC, Intel Xeon).", "a search by a learned potential (OrbMol-v2, with a cheap continuum), with single points and forces by B3LYP-D4 in C-PCM water in PySCF, 3 runs (17 to 20 atoms): 307 to 416 s each on 16 vCPUs (AMD EPYC).", "a search by a learned potential (OrbMol-v2, with a cheap continuum), with single points by B3LYP-D4 in C-PCM water in PySCF (3 atoms): 18 s on 8 vCPUs (AMD EPYC).", "relaxation of the likeliest forms by B3LYP-D4 in C-PCM water, in PySCF (3 atoms): 17 s on 4 vCPUs (AMD EPYC).", "vibrations by B3LYP-D4 in C-PCM water, in PySCF, 3 runs (2 to 8 atoms): 5 to 170 s each on 4 vCPUs (AMD EPYC).", "def2-TZVPD single points in PySCF, in four functionals in SMD water, and in ωB97M-V also in C-PCM and a vacuum, 11 runs (2 to 20 atoms): 5 to 610 s each on 4 vCPUs (AMD EPYC, Intel Xeon).", "vibrations by B3LYP-D4 in C-PCM water, in PySCF, 2 runs (11 to 20 atoms): 159 to 487 s each on 16 vCPUs (AMD EPYC, Intel Xeon).", "a search of outer waters by a learned potential (OrbMol-v2, with a cheap continuum), 2 runs (47 to 56 atoms): 889 to 1,070 s each on 32 vCPUs (AMD EPYC).", "relaxation with outer waters by B3LYP-D4 in C-PCM water, in PySCF, 2 runs (47 to 56 atoms): 717 to 774 s each on 16 vCPUs (AMD EPYC, Intel Xeon).", "vibrations with outer waters by B3LYP-D4 in C-PCM water, in PySCF, 5 runs (47 to 56 atoms): 1,428 to 2,540 s each on 32 vCPUs (AMD EPYC, Intel Xeon).", "def2-TZVPD single points in PySCF, in three functionals in SMD water (56 atoms): 955 s on 32 vCPUs (Intel Xeon).", "a search for forms with more bound waters by a learned potential (OrbMol-v2, with a cheap continuum), with single points by B3LYP-D4 in C-PCM water in PySCF (17 atoms): 87 s on 8 vCPUs (Intel Xeon).", "def2-TZVPD single points in PySCF, in three functionals in SMD water (47 atoms): 918 s on 16 vCPUs (Intel Xeon).", "relaxation by B3LYP-D4 in C-PCM water, in PySCF (2 atoms): 17 s on 4 vCPUs (AMD EPYC)."]}